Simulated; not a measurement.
{"formula": "Si", "crystal": "Si", "space_group": "Fd-3m", "property": "how much a point defect lowers the lattice thermal conductivity", "of": {"defect": "Zr on Si's site", "site": "8a (0.125, 0.125, 0.125)", "charge": 0, "unpaired_electrons": 0, "guest's_distance_from_that_site_in_r²SCAN_Å": 0.89, "masses_amu": {"Zr": 91.2, "Si": 28.1}, "1e20_per_cm3_as_percent_of_the_atoms": 0.2}, "series": ["Defects on Si's site in Si, at a charge of 0, as scatterers of heat", "Zr on Si's site in Si, at each charge, as a scatterer of heat", "Zr on Si's site in different crystals, at a charge of 0, as a scatterer of heat"], "method": {"programs": "VASP 6.6.1 for the forces, phono3py 4.13 for three-phonon scattering and the Boltzmann equation, FourPhonon 1.3 for four-phonon scattering, and our own scripts for the sum over the three lowest branches, isotope scattering (by Tamura's formula), relaxations, force constants and T-matrix", "steps": ["The defect's spin and starting structure were taken from a separate search of ours in VASP, among several structures.", "It was relaxed in r²SCAN in supercells of 64 and 216 sites, and from r²SCAN's structure in HSE06 and in PBEsol in 64, each at that method's own lattice constants. Since one k-point can distort a defect in the small supercell, r²SCAN relaxed it there with 4 symmetric ones, and the force that one alone then leaves was taken out of the other two methods' relaxations. Its distances and stretching constants are given for the large supercell in r²SCAN, and for the small one in the other two.", "In each of those, force constants were calculated for the guest and its first neighbours, and for any far-moved or spin-bearing atoms and their neighbours, by moves of ±0.02 Å, with symmetry used for equivalent atoms. In r²SCAN's small supercell that was done for the nearest 20 atoms, out to about the second neighbours, and every method takes the outer ones' part from there. HSE06 and PBEsol take the change from the small supercell to the large one from r²SCAN. Further out, to about 11 Å, the change in the force constants comes from the defect's strain and the pure crystal's third-order constants.", "Each phonon's rate of scattering is the T-matrix's, which holds to all orders for one defect in an endless crystal (after Mingo and others, 2010). It's averaged over the defect's orientations, multiplied by the concentration, and added to the phonon's other rates. A rate that is given for a frequency is a weighted mean over the phonons within about 12% of it, each scaled to it as the fourth power (or within about 20% and as the square, for the pure crystal's). So near a sharp resonance it can be far from the rate at that very frequency. Mass and bonds interfere, so their separate parts don't add up to the whole. A resonance here is a frequency at which one scattering channel's phase shift rises through an odd multiple of π/2, where that channel scatters as strongly as it can. It may be sharp or very broad, and is counted only if the shift goes on by at least 0.1π before it falls back. The shifts are found with the crystal's spectrum smoothed over about 0.2% of its highest frequency, so a resonance that needs a sharper feature of that spectrum, such as a flat band's edge, isn't counted. In 200 tests on coarser grids of frequencies and wavevectors, 96% gave the same result within 3%. In the others the lowest resonance moved by up to 60%, or was found on only one grid.", "The pure crystal was relaxed in each method, at 0 K and with no thermal expansion. HSE06's was relaxed in r²SCAN with the hybrid's change in the forces and stress added, as found in a supercell of 64 atoms.", "Its harmonic force constants come from moving each atom by ±0.02 Å, in r²SCAN in a supercell of 216 atoms. HSE06's and PBEsol's are those, plus the method's own difference from r²SCAN in 64 atoms. Each supercell has one k-point, away from Γ, and a cutoff of 420 eV.", "Its third- and fourth-order constants were fitted to the forces in small, randomly shaken supercells, in r²SCAN and in PBEsol. HSE06 has no fit of its own. It takes r²SCAN's, with the third order multiplied by 1.02, the ratio of the two methods' cubic forces in one shaken supercell.", "The conductivity is the lattice's alone, with three-phonon, four-phonon and natural isotope scattering, and is a mean over directions unless one is named. Relaxation times were summed over a mesh of 29,791 wavevectors, except in the three lowest branches, which our own script summed over 6,000 distinct ones that crowd towards Γ. There the three- and four-phonon rates are interpolated, with the three-phonon ones near Γ calculated on meshes two and four times as fine. For longer waves than were calculated, both are taken to fall as the square of the frequency. What the full solution of the Boltzmann equation adds to the relaxation times' result was taken from a mesh of 9,261 wavevectors, and the tunnelling between branches was added."], "known_error": "This method missed our pass mark against measurements at 300 K. For 11 impurities that give few free carriers, r²SCAN's added thermal resistivity is typically off by a factor of 1.6, either way, where the mark was 1.5. The worst three are off by 2.5 to 3, and the conductivity itself typically by 22%. Of 21 pairs of their samples that differ clearly, 15 are in the right order. A twelfth impurity gave no result. The change in the force constants is cut off beyond the nearest atoms, in every method alike. Against r²SCAN's own forces for a frozen sound wave, on ten dopants, that put the bonds' part of the scattering off by about 10% in the middle of the acoustic band, and by a typical factor of 1.5 (2.7 at worst) at the lowest frequencies tested, either way. Against published calculations of 12 defects, r²SCAN's added resistivity is within 40% for nine. For three shallow dopants it's about two to four times smaller than theirs, which we haven't explained."}, "results": {"r²SCAN": {"mean_conductivity_at_300_K_W_per_m_K": {"pure": 159, "1e17 per cm³": 158, "1e18 per cm³": 151, "1e19 per cm³": 118, "1e20 per cm³": 57.6, "1e21 per cm³": 18.3}, "defects_per_cm3_that_lower_it_by": {"a tenth": 2.3e+18, "half": 4.4e+19}, "with_1e20_defects_per_cm3": {"fall_at_300_K_percent": 64, "added_thermal_resistivity_at_300_K_m_K_per_kW": 11, "conductivity_at_300_K_with_part_of_the_scattering_W_per_m_K": {"the change of mass alone": 85.0, "the change of the bonds alone": 75.4}, "other_conductivities_W_per_m_K": {"at 200 K": {"pure": 285, "with_defects": 80.5}, "at 400 K": {"pure": 110, "with_defects": 46.7}, "at 600 K": {"pure": 67.1, "with_defects": 34.4}, "with boundaries that limit free paths to 20 nm, at 300 K": {"pure": 17.9, "with_defects": 11.6}, "with boundaries that limit free paths to 100 nm, at 300 K": {"pure": 46.2, "with_defects": 19.7}, "with boundaries that limit free paths to 1000 nm, at 300 K": {"pure": 95.0, "with_defects": 29.2}}, "below_which_half_of_the_heat_is_carried_by_relaxation_times_at_300_K": {"frequency_THz": {"pure": 3.1}, "free_path_nm": {"pure": 370}}, "mean_scattering_rates_of_phonons_at_300_K_per_ns": {"1 THz": {"by_the_defects": 0.39, "by_their_mass_alone": 0.15, "by_their_bonds_alone": 0.22, "in_the_pure_crystal": 0.95}, "1.5 THz": {"by_the_defects": 2.7, "by_their_mass_alone": 0.95, "by_their_bonds_alone": 1.2, "in_the_pure_crystal": 2.5}, "2 THz": {"by_the_defects": 20, "by_their_mass_alone": 4.4, "by_their_bonds_alone": 4.4, "in_the_pure_crystal": 5.5}, "3 THz": {"by_the_defects": 260, "by_their_mass_alone": 120, "by_their_bonds_alone": 58, "in_the_pure_crystal": 14}, "4 THz": {"by_the_defects": 200, "by_their_mass_alone": 94, "by_their_bonds_alone": 180, "in_the_pure_crystal": 41}, "6 THz": {"by_the_defects": 150, "by_their_mass_alone": 50, "by_their_bonds_alone": 120, "in_the_pure_crystal": 53}}}, "lowest_resonance": {"frequency_THz": 2.4}, "the_guest's_neighbours": [{"to": "3 Si", "distance_Å": 2.54, "stretching_constant_eV_per_Å2": 9.5}, {"to": "1 Si", "distance_Å": 2.86, "stretching_constant_eV_per_Å2": 3.5}], "Si's_neighbours_in_the_pure_crystal": [{"to": "4 Si", "distance_Å": 2.36, "stretching_constant_eV_per_Å2": 7.8}], "principal_stiffnesses_against_moving_that_atom_alone_eV_per_Å2": {"Zr": [5.3, 16.0, 16.0], "Si in the pure crystal": [13.8, 13.8, 13.8]}}, "HSE06": {"mean_conductivity_at_300_K_W_per_m_K": {"pure": 167, "1e17 per cm³": 166, "1e18 per cm³": 158, "1e19 per cm³": 123, "1e20 per cm³": 59.6, "1e21 per cm³": 18.8}, "defects_per_cm3_that_lower_it_by": {"a tenth": 2.2e+18, "half": 4.2e+19}, "with_1e20_defects_per_cm3": {"fall_at_300_K_percent": 64, "added_thermal_resistivity_at_300_K_m_K_per_kW": 11, "conductivity_at_300_K_with_part_of_the_scattering_W_per_m_K": {"the change of mass alone": 89.1, "the change of the bonds alone": 77.8}, "other_conductivities_W_per_m_K": {"at 200 K": {"pure": 302, "with_defects": 83.3}, "at 400 K": {"pure": 116, "with_defects": 48.4}, "at 600 K": {"pure": 70.9, "with_defects": 35.8}, "with boundaries that limit free paths to 20 nm, at 300 K": {"pure": 18.1, "with_defects": 11.6}, "with boundaries that limit free paths to 100 nm, at 300 K": {"pure": 46.6, "with_defects": 19.7}, "with boundaries that limit free paths to 1000 nm, at 300 K": {"pure": 97.0, "with_defects": 29.2}}, "below_which_half_of_the_heat_is_carried_by_relaxation_times_at_300_K": {"frequency_THz": {"pure": 3.0}, "free_path_nm": {"pure": 440}}, "mean_scattering_rates_of_phonons_at_300_K_per_ns": {"1 THz": {"by_the_defects": 0.4, "by_their_mass_alone": 0.15, "by_their_bonds_alone": 0.22, "in_the_pure_crystal": 0.88}, "1.5 THz": {"by_the_defects": 2.7, "by_their_mass_alone": 0.93, "by_their_bonds_alone": 1.2, "in_the_pure_crystal": 2.3}, "2 THz": {"by_the_defects": 20, "by_their_mass_alone": 4.3, "by_their_bonds_alone": 4.6, "in_the_pure_crystal": 5.0}, "3 THz": {"by_the_defects": 270, "by_their_mass_alone": 120, "by_their_bonds_alone": 65, "in_the_pure_crystal": 13}, "4 THz": {"by_the_defects": 200, "by_their_mass_alone": 93, "by_their_bonds_alone": 190, "in_the_pure_crystal": 39}, "6 THz": {"by_the_defects": 150, "by_their_mass_alone": 50, "by_their_bonds_alone": 120, "in_the_pure_crystal": 56}}}, "lowest_resonance": {"frequency_THz": 2.4}, "the_guest's_neighbours": [{"to": "3 Si", "distance_Å": 2.53, "stretching_constant_eV_per_Å2": 9.9}, {"to": "1 Si", "distance_Å": 2.87, "stretching_constant_eV_per_Å2": 3.4}], "Si's_neighbours_in_the_pure_crystal": [{"to": "4 Si", "distance_Å": 2.35, "stretching_constant_eV_per_Å2": 8.1}], "principal_stiffnesses_against_moving_that_atom_alone_eV_per_Å2": {"Zr": [5.6, 16.1, 16.1], "Si in the pure crystal": [14.3, 14.3, 14.3]}}, "PBEsol": {"mean_conductivity_at_300_K_W_per_m_K": {"pure": 127, "1e17 per cm³": 127, "1e18 per cm³": 121, "1e19 per cm³": 96.3, "1e20 per cm³": 49.2, "1e21 per cm³": 16.0}, "defects_per_cm3_that_lower_it_by": {"a tenth": 2.5e+18, "half": 5e+19}, "with_1e20_defects_per_cm3": {"fall_at_300_K_percent": 61, "added_thermal_resistivity_at_300_K_m_K_per_kW": 12, "conductivity_at_300_K_with_part_of_the_scattering_W_per_m_K": {"the change of mass alone": 72.4, "the change of the bonds alone": 62.0}, "other_conductivities_W_per_m_K": {"at 200 K": {"pure": 231, "with_defects": 69.1}, "at 400 K": {"pure": 87.3, "with_defects": 39.3}, "at 600 K": {"pure": 52.9, "with_defects": 28.6}, "with boundaries that limit free paths to 20 nm, at 300 K": {"pure": 15.3, "with_defects": 9.96}, "with boundaries that limit free paths to 100 nm, at 300 K": {"pure": 36.2, "with_defects": 16.2}, "with boundaries that limit free paths to 1000 nm, at 300 K": {"pure": 73.1, "with_defects": 24.3}}, "below_which_half_of_the_heat_is_carried_by_relaxation_times_at_300_K": {"frequency_THz": {"pure": 2.6}, "free_path_nm": {"pure": 540}}, "mean_scattering_rates_of_phonons_at_300_K_per_ns": {"1 THz": {"by_the_defects": 0.55, "by_their_mass_alone": 0.19, "by_their_bonds_alone": 0.33, "in_the_pure_crystal": 1.1}, "1.5 THz": {"by_the_defects": 3.8, "by_their_mass_alone": 1.3, "by_their_bonds_alone": 1.8, "in_the_pure_crystal": 2.8}, "2 THz": {"by_the_defects": 29, "by_their_mass_alone": 6.8, "by_their_bonds_alone": 7.3, "in_the_pure_crystal": 6.3}, "3 THz": {"by_the_defects": 210, "by_their_mass_alone": 150, "by_their_bonds_alone": 180, "in_the_pure_crystal": 21}, "4 THz": {"by_the_defects": 160, "by_their_mass_alone": 54, "by_their_bonds_alone": 150, "in_the_pure_crystal": 66}, "6 THz": {"by_the_defects": 150, "by_their_mass_alone": 42, "by_their_bonds_alone": 120, "in_the_pure_crystal": 84}}}, "lowest_resonance": {"frequency_THz": 2.4}, "the_guest's_neighbours": [{"to": "3 Si", "distance_Å": 2.54, "stretching_constant_eV_per_Å2": 8.9}, {"to": "1 Si", "distance_Å": 2.88, "stretching_constant_eV_per_Å2": 2.7}, {"to": "3 Si", "distance_Å": 3.05, "stretching_constant_eV_per_Å2": 1.3}], "Si's_neighbours_in_the_pure_crystal": [{"to": "4 Si", "distance_Å": 2.35, "stretching_constant_eV_per_Å2": 7.7}], "principal_stiffnesses_against_moving_that_atom_alone_eV_per_Å2": {"Zr": [5.8, 14.3, 14.3], "Si in the pure crystal": [13.1, 13.1, 13.1]}}}, "agreement": "At 300 K, 1e20 of these defects per cm³ lower the mean conductivity by 64% in r²SCAN, 64% in HSE06 and 61% in PBEsol. So the methods agree closely on the added resistivity, whose largest value is 1.16 times the smallest. Beside that of the Si that it replaces, the guest's mean stiffness is 10% lower in r²SCAN, 11% lower in HSE06 and 13% lower in PBEsol. In every method the changes of mass and of the bonds scatter about equally. The lowest resonance is at 2.4 THz in r²SCAN, 2.4 THz in HSE06 and 2.4 THz in PBEsol.", "structure": {"host": {"cell_in_Å": {"r²SCAN": {"a": 5.44}, "HSE06": {"a": 5.432}, "PBEsol": {"a": 5.436}}, "sites_in_r²SCAN": [["Si", "8a", 0.125, 0.125, 0.125]], "origin_choice": 2, "starting_structure": "a measured one from the Crystallography Open Database"}, "the_guest's_place_in_r²SCAN_as_fractions_of_the_cell": [0.031, 0.031, 0.219], "nearby_atoms_in_r²SCAN_in_Å_from_the_guest_with_x_along_a_and_y_in_the_plane_of_a_and_b": [["Zr", 0.0, 0.0, 0.0], ["Si", 2.17, -0.94, 0.94], ["Si", -0.94, -0.94, -2.17], ["Si", -0.94, 2.17, 0.94], ["Si", 1.65, 1.65, -1.65], ["Si", -2.2, -2.2, -0.57], ["Si", -2.2, 0.57, 2.2], ["Si", 0.57, -2.2, 2.2], ["Si", -0.82, -0.82, 3.54], ["Si", -0.82, -3.54, 0.82], ["Si", -3.54, -0.82, 0.82], ["Si", 0.54, 3.33, 2.29], ["Si", 0.54, -2.29, -3.33], ["Si", -2.29, 0.54, -3.33], ["Si", -2.29, 3.33, -0.54], ["Si", 3.33, -2.29, -0.54], ["Si", 3.33, 0.54, 2.29]]}, "notes": {"on all the methods": ["These values are for this defect alone, spread at random, with no clusters or precipitates. The higher concentrations may be far more than the crystal can dissolve.", "In r²SCAN the guest has moved 0.9 Å off the site of the Si that it replaces, so it isn't a plain substitution.", "Spin–orbit coupling is left out.", "In r²SCAN, the added resistivity at 1e20 per cm³ changes by 2.7% without the finest mesh of wavevectors, by relaxation times, and by 1.5% if the second neighbours' own force constants come from the strain alone.", "In the small supercell, one k-point leaves a force of up to 0.17 eV/Å in r²SCAN on the structure that was relaxed with several. So the defect feels its periodic images strongly there, and the other methods' differences from r²SCAN are less sure.", "The pure crystal's own force constants and scattering rates were calculated once beforehand, in 83 core-hours, which the runs below leave out."], "on r²SCAN": ["Left free, it lost some of the symmetry of r²SCAN's structure in the small supercell, but gained under 1 meV by that. The single k-point lacks that symmetry too and is the likely cause, so it was relaxed again with the symmetry held, and that is the structure used."], "on PBEsol": ["Left free, it lost some of the symmetry of r²SCAN's structure in the small supercell, but gained only 2 meV by that. The single k-point lacks that symmetry too and is the likely cause, so it was relaxed again with the symmetry held, and that is the structure used."]}, "run_times": ["r²SCAN relaxation in VASP, 3 runs (64 to 216 atoms): 303 to 1,491 s each on 32 vCPUs (AMD EPYC).", "r²SCAN relaxation in VASP (64 atoms): 53 s on 16 vCPUs (AMD EPYC).", "r²SCAN force constants in VASP (64 atoms): 1,142 s on 16 vCPUs (AMD EPYC).", "the change in the force constants, and the supercell's stability, 4 runs: 1 to 2 s each on 4 vCPUs (AMD EPYC, Intel Xeon).", "r²SCAN force constants in VASP, 4 runs (216 atoms): 808 to 1,246 s each on 32 vCPUs (AMD EPYC).", "the change in the force constants, matched between the supercells, 3 runs: 1 s each on 4 vCPUs (Intel Xeon).", "the T-matrix, and the Boltzmann equation in phono3py, 3 runs: 302 to 569 s each on 16 vCPUs (AMD EPYC, Intel Xeon).", "the scattering's phase shifts, for any resonances, 3 runs: 70 to 88 s each on 16 vCPUs (AMD EPYC, Intel Xeon).", "HSE06 relaxation in VASP (64 atoms): 308 s on 16 vCPUs (AMD EPYC).", "HSE06 force constants in VASP (64 atoms): 1,391 s on 16 vCPUs (AMD EPYC).", "PBEsol relaxation in VASP, 2 runs (64 atoms): 78 to 97 s each on 16 vCPUs (AMD EPYC).", "PBEsol force constants in VASP (64 atoms): 241 s on 16 vCPUs (AMD EPYC)."]}